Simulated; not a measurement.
{"formula": "Ba2CuSnS5", "space_group": "Cmc2_1", "property": "band gap", "method": {"name": "HSE06, without phonons or spin–orbit coupling", "program": "dft", "known_error": "In our tests HSE06 left no gap in two magnets that are measured to have one of about 1 eV or more."}, "notes": ["The calculation keeps the crystal's symmetry, so it could miss a gap that needs orbitals or charges to order, or atoms to pair."], "caution": "The crystal's structure or ground state is in some doubt; see the notes after the results.", "values": {"band_gap_eV": 0.0, "sizes_of_the_largest_moments_within_atomic_spheres_μB": {"Cu": 0.36, "S": 0.22}}, "structure": {"cell": {"a": 4.007, "b": 18.145, "c": 12.4}, "sites": [["Ba", "4a", 0, 0.1166, 0], ["Ba", "4a", 0, 0.1254, 0.3849], ["Cu", "4a", 0, 0.4352, 0.2726], ["Sn", "4a", 0, 0.2116, 0.6799], ["S", "4a", 0, 0.0701, 0.6878], ["S", "4a", 0, 0.2895, 0.0418], ["S", "4a", 0, 0.3035, 0.322], ["S", "4a", 0, 0.3473, 0.6913], ["S", "4a", 0, 0.501, 0.4247]], "relaxed_in": "r²SCAN+rVV10", "starting_structure": "a calculated one from the Alexandria database"}, "ground_state": {"method": "r²SCAN+rVV10", "program": "dft", "energy_above_hull_meV_per_atom": 86, "band_gap_eV": 0.0, "band_gap_with_spin_orbit_eV": 0.0, "magnetic_order": "antiferromagnetic"}, "notes_on_the_results": {"notes": ["The remaining notes are on the crystal's structure and ground state.", "DFT often gives a metal weak moments that the real one lacks, so this one's may not be real."]}, "run_times": {"this_property": ["HSE06 single point with band energies (18 atoms, 60 k-points, bands at 4 k-points, spin-polarised): 1.9 min on 32 vCPUs (AMD EPYC).", "PBEsol+U single point (18 atoms, 10 k-points, spin-polarised): 19 s on 4 vCPUs (AMD EPYC).", "HSE06 single point (18 atoms, 60 k-points, spin-polarised): 81 s on 32 vCPUs (AMD EPYC).", "Together these used 1.7 vCPU-hours."]}}